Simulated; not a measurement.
{"material": "Mg(0001) on Ta-ended TaN(0001) (ε-TaN structure)", "family": "metal films on ceramics with which they would react", "design": {"metal": "Mg(0001)", "substrate": "epsilon-TaN(0001):Ta"}, "interface": "Mg(0001) on Ta-ended TaN(0001) (ε-TaN structure)", "metal_structure": "hcp", "model": "A clean film on a clean face, at 0 K. It is strained to a common cell with at least six of its atoms to a layer, and never to a smaller one or a multiple of that, even where the two lattices match, so it usually meets the face at many different sites. The work of adhesion is the work to part them, or twice the metal's surface energy if that is less. The contact angle follows from it by the Young–Dupré equation.", "method": "r²SCAN+rVV10 with PAW at 450 eV, in the DFT code. The learned potential PET-MAD searched for the face's reconstruction and the film's placing, and DFT relaxed the lowest that it found, with the ceramic's lower half held and the film's outer layers rigid. There is no dipole correction. Each material's crystal and surface energy, and an insulator's band edges, were calculated once beforehand, and aren't among this design's timed runs.", "check_against_measurements": {"summary": "This method failed its check. On 45 pairs that would react, changes in the work of adhesion were 1.3 J/m² from those of liquid drops, mostly read at second hand, where 0.45 was allowed and predicting none gives 0.94. Under half of the large changes had the right sign. The drops' works were divided by 0.78, for temperature. A real drop lies on the products of its reaction, while this film lies on the unreacted crystal. The angle was not scored, and the height and any barrier are unchecked.", "properties": {}}, "warnings": ["This face's ending names its highest atoms, or an ionic crystal's highest cation, which needn't make up its whole outer plane."], "caution": "Some of these results are doubtful; see the notes after them.", "work_of_adhesion_J_per_m2": 1.33, "work_to_part_J_per_m2": 3.28, "work_to_part_before_sides_relax_J_per_m2": 3.74, "work_to_part_by_PET_MAD_J_per_m2": 3.27, "given_back_as_sides_relax_J_per_m2": {"film": 0.45, "ceramic": 0.01}, "contact_angle_degrees": 0, "metal_surface_energy_J_per_m2": 0.66, "ceramic_surface_energy_mean_of_both_faces_J_per_m2": 3.96, "first_layer_above_highest_ceramic_atom_angstrom": 2.26, "first_layer_to_nearest_ceramic_atom": {"Mg–Ta": {"least_angstrom": 2.87, "mean_angstrom": 2.93, "film_atoms": 16, "film_atoms_near_the_least": 16, "near_means_within_angstrom": 0.35}, "Mg–N": {"least_angstrom": 3.37, "mean_angstrom": 3.96, "film_atoms": 16, "film_atoms_near_the_least": 6, "near_means_within_angstrom": 0.35}}, "in_the_top_angstrom_of_a_cell_of_the_bare_face": "2 Ta", "area_angstrom2": 139.9, "film_principal_strains": [0.0586, -0.059], "angle_as_laid_between_film_shortest_in_plane_bond_and_face_shortest_repeat_degrees": 27.0, "k_mesh": [5, 1, 1], "crystals": ["TaN is indexed in P-62m, with a = 5.189 Å, c = 2.904 Å, as DFT relaxed it. It started from the Crystallography Open Database's entry 2106407, which PET-MAD relaxed first."], "structure_relaxed_by_PET_MAD": {"cell_angstrom": [[5.189, 0.0, 0.0], [0.0, 26.963, 0.0], [0.0, 0.0, 28.407]], "elements": ["Ta", "Ta", "Ta", "Ta", "Ta", "Ta", "N", "N", "N", "N", "N", "N", "N", "N", "N", "N", "N", "N", "N", "N", "N", "N", "N", "N", "Ta", "Ta", "Ta", "Ta", "Ta", "Ta", "Ta", "Ta", "Ta", "Ta", "Ta", "Ta", "Ta", "Ta", "Ta", "Ta", "Ta", "Ta", "N", "N", "N", "N", "N", "N", "N", "N", "N", "N", "N", "N", "N", "N", "N", "N", "N", "N", "Ta", "Ta", "Ta", "Ta", "Ta", "Ta", "Ta", "Ta", "Ta", "Ta", "Ta", "Ta", "Ta", "Ta", "Ta", "Ta", "Ta", "Ta", "N", "N", "N", "N", "N", "N", "N", "N", "N", "N", "N", "N", "N", "N", "N", "N", "N", "N", "Ta", "Ta", "Ta", "Ta", "Ta", "Ta", "Ta", "Ta", "Ta", "Ta", "Ta", "Ta", "Mg", "Mg", "Mg", "Mg", "Mg", "Mg", "Mg", "Mg", "Mg", "Mg", "Mg", "Mg", "Mg", "Mg", "Mg", "Mg", "Mg", "Mg", "Mg", "Mg", "Mg", "Mg", "Mg", "Mg", "Mg", "Mg", "Mg", "Mg", "Mg", "Mg", "Mg", "Mg", "Mg", "Mg", "Mg", "Mg", "Mg", "Mg", "Mg", "Mg", "Mg", "Mg", "Mg", "Mg", "Mg", "Mg", "Mg", "Mg", "Mg", "Mg", "Mg", "Mg", "Mg", "Mg", "Mg", "Mg", "Mg", "Mg", "Mg", "Mg", "Mg", "Mg", "Mg", "Mg"], "positions_angstrom": [[5.189, 26.963, 5.5], [2.594, 4.494, 5.5], [5.189, 8.987, 5.5], [2.594, 13.481, 5.5], [5.189, 17.975, 5.5], [2.594, 22.469, 5.5], [1.933, -0.0, 5.515], [4.527, 4.494, 5.515], [1.933, 8.987, 5.515], [4.527, 13.481, 5.515], [1.933, 17.975, 5.515], [4.527, 22.469, 5.515], [1.628, 2.819, 5.515], [4.222, 7.313, 5.515], [1.628, 11.807, 5.515], [4.222, 16.301, 5.515], [1.628, 20.794, 5.515], [4.222, 25.288, 5.515], [4.222, 1.674, 5.515], [1.628, 6.168, 5.515], [4.222, 10.662, 5.515], [1.628, 15.155, 5.515], [4.222, 19.649, 5.515], [1.628, 24.143, 5.515], [5.189, 2.996, 6.701], [2.594, 7.49, 6.701], [5.189, 11.983, 6.701], [2.594, 16.477, 6.701], [5.189, 20.971, 6.701], [2.594, 25.465, 6.701], [2.594, 1.498, 6.701], [5.189, 5.992, 6.701], [2.594, 10.486, 6.701], [5.189, 14.979, 6.701], [2.594, 19.473, 6.701], [5.189, 23.967, 6.701], [0.0, 0.0, 8.281], [2.594, 4.494, 8.281], [0.0, 8.988, 8.281], [2.594, 13.481, 8.281], [0.0, 17.975, 8.281], [2.594, 22.469, 8.281], [2.038, 0.0, 8.281], [4.632, 4.494, 8.281], [2.038, 8.988, 8.281], [4.632, 13.481, 8.281], [2.038, 17.975, 8.281], [4.632, 22.469, 8.281], [1.576, 2.729, 8.281], [4.17, 7.223, 8.281], [1.576, 11.717, 8.281], [4.17, 16.21, 8.281], [1.576, 20.704, 8.281], [4.17, 25.198, 8.281], [4.17, 1.765, 8.281], [1.576, 6.259, 8.281], [4.17, 10.752, 8.281], [1.576, 15.246, 8.281], [4.17, 19.74, 8.281], [1.576, 24.234, 8.281], [-0.001, 2.993, 9.738], [2.598, 7.49, 9.715], [0.003, 11.988, 9.722], [2.594, 16.478, 9.733], [-0.006, 20.97, 9.714], [2.59, 25.462, 9.72], [2.594, 1.495, 9.732], [0.003, 5.986, 9.722], [2.598, 10.484, 9.715], [0.0, 14.98, 9.737], [2.591, 19.474, 9.722], [-0.006, 23.967, 9.714], [5.192, 26.957, 11.25], [2.59, 4.487, 11.252], [5.197, 8.986, 11.253], [2.591, 13.486, 11.256], [5.193, 17.98, 11.25], [2.587, 22.468, 11.255], [2.039, 26.954, 11.178], [4.625, 4.503, 11.216], [2.043, 8.989, 11.19], [4.626, 13.475, 11.215], [2.04, 17.985, 11.18], [4.622, 22.47, 11.151], [1.572, 2.719, 11.206], [4.184, 7.224, 11.157], [1.592, 11.717, 11.164], [4.174, 16.217, 11.204], [1.554, 20.717, 11.178], [4.153, 25.206, 11.179], [4.172, 1.756, 11.208], [1.592, 6.257, 11.17], [4.186, 10.749, 11.159], [1.575, 15.255, 11.21], [4.156, 19.73, 11.183], [1.554, 24.218, 11.18], [-0.023, 2.995, 12.646], [2.631, 7.488, 12.58], [0.035, 11.941, 12.603], [2.605, 16.494, 12.641], [-0.05, 20.975, 12.578], [2.543, 25.425, 12.604], [2.599, 1.478, 12.641], [5.223, 6.033, 12.61], [2.631, 10.491, 12.58], [5.168, 14.98, 12.645], [2.543, 19.511, 12.608], [5.136, 23.964, 12.579], [4.724, 8.979, 14.195], [7.004, 7.297, 15.321], [4.586, 12.591, 15.323], [7.012, 10.638, 15.323], [3.891, 15.706, 15.294], [7.309, 13.59, 14.163], [3.132, 18.786, 15.324], [5.609, 17.841, 14.152], [3.032, 22.462, 14.202], [5.925, 20.775, 15.321], [3.139, 26.109, 15.325], [5.92, 24.126, 15.324], [3.885, 29.201, 15.293], [5.615, 27.076, 14.156], [4.602, 32.291, 15.322], [7.32, 31.326, 14.16], [4.037, 10.626, 17.657], [6.61, 8.97, 17.848], [3.934, 14.073, 17.866], [6.599, 12.402, 17.736], [3.865, 17.362, 17.861], [6.5, 15.722, 17.306], [3.742, 20.795, 17.654], [6.376, 19.039, 17.755], [3.742, 24.111, 17.659], [6.359, 22.453, 17.836], [3.861, 27.544, 17.861], [6.375, 25.867, 17.753], [3.931, 30.832, 17.868], [6.496, 29.188, 17.301], [4.038, 7.315, 17.648], [6.599, 32.503, 17.74], [3.36, 8.973, 20.345], [5.954, 7.288, 20.345], [3.36, 12.344, 20.345], [5.954, 10.658, 20.345], [3.36, 15.714, 20.345], [5.954, 14.029, 20.345], [3.36, 19.084, 20.345], [5.954, 17.399, 20.345], [3.36, 22.455, 20.345], [5.954, 20.77, 20.345], [3.36, 25.825, 20.345], [5.954, 24.14, 20.345], [3.36, 29.196, 20.345], [5.954, 27.51, 20.345], [3.36, 32.566, 20.345], [5.954, 30.881, 20.345], [4.225, 10.658, 22.907], [6.819, 8.973, 22.907], [4.225, 14.029, 22.907], [6.819, 12.344, 22.907], [4.225, 17.399, 22.907], [6.819, 15.714, 22.907], [4.225, 20.77, 22.907], [6.819, 19.084, 22.907], [4.225, 24.14, 22.907], [6.819, 22.455, 22.907], [4.225, 27.51, 22.907], [6.819, 25.825, 22.907], [4.225, 30.881, 22.907], [6.819, 29.196, 22.907], [4.225, 7.288, 22.907], [6.819, 32.566, 22.907]]}, "structure_relaxed_by_DFT": {"cell_angstrom": [[5.189, 0.0, 0.0], [0.0, 26.963, 0.0], [0.0, 0.0, 28.407]], "elements": ["Ta", "Ta", "Ta", "Ta", "Ta", "Ta", "N", "N", "N", "N", "N", "N", "N", "N", "N", "N", "N", "N", "N", "N", "N", "N", "N", "N", "Ta", "Ta", "Ta", "Ta", "Ta", "Ta", "Ta", "Ta", "Ta", "Ta", "Ta", "Ta", "Ta", "Ta", "Ta", "Ta", "Ta", "Ta", "N", "N", "N", "N", "N", "N", "N", "N", "N", "N", "N", "N", "N", "N", "N", "N", "N", "N", "Ta", "Ta", "Ta", "Ta", "Ta", "Ta", "Ta", "Ta", "Ta", "Ta", "Ta", "Ta", "Ta", "Ta", "Ta", "Ta", "Ta", "Ta", "N", "N", "N", "N", "N", "N", "N", "N", "N", "N", "N", "N", "N", "N", "N", "N", "N", "N", "Ta", "Ta", "Ta", "Ta", "Ta", "Ta", "Ta", "Ta", "Ta", "Ta", "Ta", "Ta", "Mg", "Mg", "Mg", "Mg", "Mg", "Mg", "Mg", "Mg", "Mg", "Mg", "Mg", "Mg", "Mg", "Mg", "Mg", "Mg", "Mg", "Mg", "Mg", "Mg", "Mg", "Mg", "Mg", "Mg", "Mg", "Mg", "Mg", "Mg", "Mg", "Mg", "Mg", "Mg", "Mg", "Mg", "Mg", "Mg", "Mg", "Mg", "Mg", "Mg", "Mg", "Mg", "Mg", "Mg", "Mg", "Mg", "Mg", "Mg", "Mg", "Mg", "Mg", "Mg", "Mg", "Mg", "Mg", "Mg", "Mg", "Mg", "Mg", "Mg", "Mg", "Mg", "Mg", "Mg"], "positions_angstrom": [[5.189, 26.963, 5.5], [2.594, 4.494, 5.5], [5.189, 8.987, 5.5], [2.594, 13.481, 5.5], [5.189, 17.975, 5.5], [2.594, 22.469, 5.5], [1.933, -0.0, 5.515], [4.527, 4.494, 5.515], [1.933, 8.987, 5.515], [4.527, 13.481, 5.515], [1.933, 17.975, 5.515], [4.527, 22.469, 5.515], [1.628, 2.819, 5.515], [4.222, 7.313, 5.515], [1.628, 11.807, 5.515], [4.222, 16.301, 5.515], [1.628, 20.794, 5.515], [4.222, 25.288, 5.515], [4.222, 1.674, 5.515], [1.628, 6.168, 5.515], [4.222, 10.662, 5.515], [1.628, 15.155, 5.515], [4.222, 19.649, 5.515], [1.628, 24.143, 5.515], [5.189, 2.996, 6.701], [2.594, 7.49, 6.701], [5.189, 11.983, 6.701], [2.594, 16.477, 6.701], [5.189, 20.971, 6.701], [2.594, 25.465, 6.701], [2.594, 1.498, 6.701], [5.189, 5.992, 6.701], [2.594, 10.486, 6.701], [5.189, 14.979, 6.701], [2.594, 19.473, 6.701], [5.189, 23.967, 6.701], [0.0, 0.0, 8.281], [2.594, 4.494, 8.281], [0.0, 8.988, 8.281], [2.594, 13.481, 8.281], [0.0, 17.975, 8.281], [2.594, 22.469, 8.281], [2.038, 0.0, 8.281], [4.632, 4.494, 8.281], [2.038, 8.988, 8.281], [4.632, 13.481, 8.281], [2.038, 17.975, 8.281], [4.632, 22.469, 8.281], [1.576, 2.729, 8.281], [4.17, 7.223, 8.281], [1.576, 11.717, 8.281], [4.17, 16.21, 8.281], [1.576, 20.704, 8.281], [4.17, 25.198, 8.281], [4.17, 1.765, 8.281], [1.576, 6.259, 8.281], [4.17, 10.752, 8.281], [1.576, 15.246, 8.281], [4.17, 19.74, 8.281], [1.576, 24.234, 8.281], [0.004, 2.993, 9.718], [2.601, 7.489, 9.699], [0.007, 11.988, 9.705], [2.594, 16.478, 9.717], [-0.007, 20.969, 9.698], [2.59, 25.464, 9.705], [2.593, 1.498, 9.717], [0.006, 5.986, 9.705], [2.602, 10.486, 9.699], [0.004, 14.982, 9.717], [2.59, 19.473, 9.706], [-0.007, 23.969, 9.698], [5.194, 26.962, 11.208], [2.601, 4.49, 11.215], [5.203, 8.987, 11.214], [2.602, 13.485, 11.215], [5.195, 17.976, 11.207], [2.589, 22.469, 11.206], [2.039, 26.959, 11.159], [4.634, 4.5, 11.177], [2.045, 8.987, 11.152], [4.635, 13.473, 11.176], [2.041, 17.978, 11.161], [4.62, 22.469, 11.127], [1.579, 2.726, 11.172], [4.189, 7.227, 11.133], [1.597, 11.718, 11.142], [4.177, 16.214, 11.179], [1.565, 20.716, 11.145], [4.164, 25.209, 11.148], [4.176, 1.76, 11.179], [1.595, 6.256, 11.141], [4.19, 10.747, 11.132], [1.58, 15.249, 11.171], [4.165, 19.728, 11.148], [1.564, 24.221, 11.144], [-0.005, 3.006, 12.605], [2.631, 7.49, 12.55], [0.04, 11.945, 12.573], [2.606, 16.484, 12.61], [-0.025, 20.972, 12.546], [2.565, 25.435, 12.572], [2.603, 1.49, 12.607], [5.227, 6.029, 12.574], [2.634, 10.486, 12.55], [5.188, 14.967, 12.603], [2.567, 19.503, 12.574], [5.163, 23.968, 12.546], [4.746, 8.982, 14.178], [7.074, 7.338, 15.317], [4.624, 12.552, 15.33], [7.076, 10.611, 15.316], [3.923, 15.686, 15.282], [7.354, 13.563, 14.121], [3.102, 18.787, 15.324], [5.574, 17.888, 14.092], [3.018, 22.463, 14.163], [5.896, 20.787, 15.316], [3.118, 26.105, 15.324], [5.891, 24.12, 15.316], [3.909, 29.224, 15.281], [5.585, 27.039, 14.098], [4.638, 32.346, 15.33], [7.363, 31.367, 14.116], [4.094, 10.614, 17.644], [6.661, 8.973, 17.833], [3.998, 14.069, 17.847], [6.667, 12.411, 17.705], [3.933, 17.355, 17.83], [6.558, 15.72, 17.194], [3.796, 20.797, 17.646], [6.431, 19.028, 17.74], [3.796, 24.11, 17.65], [6.423, 22.454, 17.811], [3.928, 27.554, 17.829], [6.429, 25.883, 17.737], [3.994, 30.84, 17.848], [6.55, 29.193, 17.188], [4.093, 7.33, 17.641], [6.666, 32.5, 17.707], [3.314, 8.973, 20.327], [5.909, 7.287, 20.327], [3.314, 12.343, 20.327], [5.909, 10.658, 20.327], [3.314, 15.713, 20.327], [5.909, 14.028, 20.327], [3.314, 19.084, 20.327], [5.909, 17.398, 20.327], [3.314, 22.454, 20.327], [5.909, 20.769, 20.327], [3.314, 25.824, 20.327], [5.909, 24.139, 20.327], [3.314, 29.195, 20.327], [5.909, 27.51, 20.327], [3.314, 32.565, 20.327], [5.909, 30.88, 20.327], [4.179, 10.658, 22.89], [6.774, 8.972, 22.89], [4.179, 14.028, 22.89], [6.774, 12.343, 22.89], [4.179, 17.398, 22.89], [6.774, 15.713, 22.89], [4.179, 20.769, 22.89], [6.774, 19.084, 22.89], [4.179, 24.139, 22.89], [6.774, 22.454, 22.89], [4.179, 27.51, 22.89], [6.774, 25.824, 22.89], [4.179, 30.88, 22.89], [6.774, 29.195, 22.89], [4.179, 7.287, 22.89], [6.774, 32.565, 22.89]]}, "work_of_adhesion_is_capped": "The calculated work to part is larger than the metal's own work of cohesion, so the work of adhesion is the latter. The work to part is the interface's, and a margin of under about 0.1 J/m² doesn't settle which would break first.", "notes_on_the_results": {"warnings": ["The first layer's atoms have moved sideways against one another by 0.8 Å in rms, so that layer has turned or rearranged under the rest of the film, and the results are for that structure. In PET-MAD this placing takes 3.27 J/m² to part, against a median of 3.25 for all 16.", "By PET-MAD's energies of known phases, these two would react, by 0.11 eV an atom. This is their contact before any new phase has grown."]}, "run_times": ["search of a film's placings with PET-MAD (172 atoms): 149 s on 16 vCPUs (AMD EPYC).", "r²SCAN+rVV10 relaxation of a slab, 5 runs (64 to 172 atoms): 26 to 853 s each on 16 vCPUs (AMD EPYC, Intel Xeon)."]}